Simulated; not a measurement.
{"formula": "Ta5Mn", "space_group": "Cmmm", "property": "magnetic ground state among collinear orders", "method": {"name": "r²SCAN", "program": "dft", "known_error": "On metals of V to Ni other than oxides and halides in our tests, it told rightly whether a magnet has a net moment or is an antiferromagnet in 82 of 96, made strong magnets' net moments 14% too large on average, and gave moments to 13 of 22 that have no magnetic order. Its competing phases and elements may have used any of our builds. Put on one zero, their energies agreed within 0.13 meV per atom in nine of ten, but about one magnetic run in fifty ended in another state."}, "notes": ["The moments are spins alone, and a site's is that within a sphere whose radius is about 0.4 of its atom's shortest bond.", "A label such as Ta2 counts that element's sites, in the structure's order.", "The values with spin–orbit coupling rest on a further run, with no atom moved and the spins started along c. All the others leave it out.", "Plain r²SCAN's moments in the antiferromagnetic metals that we tested were about right where the measured ones are large, but 1 to 2 μB too high where those are about 2 μB or less. Plain r²SCAN also gives moments, small or large, to many metals that have no magnetic order."], "caution": "Some of these results are doubtful; see the notes after them.", "structure": {"cell": {"a": 4.589, "b": 13.667, "c": 3.284}, "sites": [["Ta", "2a", 0, 0, 0], ["Ta", "4i", 0, 0.3367, 0], ["Ta", "4j", 0, 0.1648, 0.5], ["Mn", "2c", 0.5, 0, 0.5]], "relaxed_in": "r²SCAN", "starting_structure": "a calculated one from the Alexandria database"}, "values": {"magnetic_order": "antiferromagnetic", "kind_of_order_is_decided_in_this_method": true, "net_moment_μB_per_formula_unit": 0.0, "site_moments_μB": {"Ta2": [0.2, -0.2], "Mn": [2.85, -2.85]}, "with_spin_orbit": {"sizes_of_spin_moments_μB": {"Ta": {"from": 0.0, "to": 0.2}, "Mn": 2.88}}, "without_it_on_the_same_k_points": {"sizes_of_spin_moments_μB": {"Ta": {"from": 0.0, "to": 0.2}, "Mn": 2.87}}, "list_of_orders": [{"order": "the ground state's order (spins opposed in none of the Mn–Mn pairs at 3.28 Å, all at 4.59 Å and half at 7.21 Å)", "energy_meV_per_magnetic_atom": -116}, {"order": "spins opposed in none of the Mn–Mn pairs at 3.28 Å, none at 4.59 Å and all at 7.21 Å", "energy_meV_per_magnetic_atom": -51}, {"order": "parallel spins", "energy_meV_per_magnetic_atom": 0}, {"order": "spins opposed in half of the Mn–Mn pairs at 3.28 Å, all at 4.59 Å and half at 7.21 Å", "energy_meV_per_magnetic_atom": 11.5}, {"order": "spins opposed in all of the Mn–Mn pairs at 3.28 Å, none at 4.59 Å and none at 7.21 Å", "energy_meV_per_magnetic_atom": 52}]}, "ground_state": {"method": "r²SCAN", "program": "dft", "energy_above_hull_meV_per_atom": 88}, "notes_on_the_results": {"notes": ["By their coarse meshes of k-points, the list's energies can be several meV off.", "Another structure of this formula, one from Alexandria in space group P4/mmm, lies 35 meV per atom below the crystal.", "Spins are parallel out to 3.28 Å, and opposed in all of the Mn–Mn pairs at 4.59 Å and in all at 5.64 Å. The spins form alternating (110) layers, 4.4 Å apart.", "This is the lowest state found from 19 collinear starts. The list's distances and energies, per Mn, are from rougher runs with fewer k-points, on one structure close to the final one. With the two compared states relaxed and with the full k-points, this state lies 25 meV per Mn below the state without moments. The list leaves out further states, from +87 up."]}}